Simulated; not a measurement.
{"formula": "RbTmP4O12", "space_group": "P2_1/c", "property": "point defect", "of": {"defect": "Tm vacancy"}, "method": {"name": "r²SCAN supercell at one k-point, searched from several starting structures in PBEsol, corrected for its size, and set against HSE06's band edges", "program": "VASP 6.6.1, with our DFT code for the band edges and the permittivity, and pydefect 0.10.1 for the correction", "known_error": "This sort of defect wasn't checked systematically, but donors' levels deeper than 0.1 eV were 0.4 eV from measured ones on average, and anion vacancies' 0.6 eV, and localised holes were up to 0.8 eV too deep; formation energies were 0.5 eV off for Schottky and Frenkel pairs, nearly all in halides, and a like calculation of neutral oxygen vacancies was 0.8 eV off."}, "notes": ["Charges from +3 to −3 were calculated, in a supercell of 72 atoms whose images lie 8.8 Å apart. There, at one mean-value k-point, away from Γ, VASP relaxed 80 defect structures with PBEsol, and then, with r²SCAN, the best at each charge that the defect held. A relaxation stops, often at its first step in the second functional, once it is predicted to gain under 4 meV more in the first or 8 meV in the second, and that gain is counted. One that runs out of steps may have up to 50 meV left. The size correction (after Kumagai and Oba) uses a static permittivity of 6.1 to 7.3 by axis.", "Aligned by the mean electrostatic potential, HSE06's valence-band top lies 0.85 eV below r²SCAN's, and its conduction-band bottom 0.32 eV above r²SCAN's, whose gap is 6.42 eV with the supercell's settings. The 4f electrons of Tm are held in the core, so any band edge, level or trapping that they would bring is left out. Unless it is said below, a deep level stays put while those edges move, so its depth changes by that edge's shift.", "The remaining notes are on the crystal's structure and ground state.", "Tm is calculated as trivalent, with its 4f electrons held in the core, so their moment and levels are left out. Its PAW file is pslibrary's, regenerated with an added f projector that was set by agreement with VASP.", "Tm's empty 4f level may really lie below the conduction band, and narrow the gap.", "The gap in r²SCAN is usually too narrow, unless a real 4f level lies inside it."], "caution": "Some of these results are doubtful; see the notes after them.", "structure": {"cell": {"a": 10.199, "b": 8.793, "c": 12.685, "beta": 124.13}, "sites": [["Rb", "4e", 0.2331, 0.0629, 0.0428], ["Tm", "4e", 0.3158, 0.7278, 0.8176], ["P", "4e", 0.0248, 0.0241, 0.2802], ["P", "4e", 0.1985, 0.6128, 0.0247], ["P", "4e", 0.3272, 0.1708, 0.3685], ["P", "4e", 0.3906, 0.0919, 0.7424], ["O", "4e", 0.0364, 0.5508, 0.9011], ["O", "4e", 0.0737, 0.5868, 0.7191], ["O", "4e", 0.1349, 0.5933, 0.3016], ["O", "4e", 0.1555, 0.1571, 0.3455], ["O", "4e", 0.1634, 0.7146, 0.0997], ["O", "4e", 0.269, 0.0469, 0.5967], ["O", "4e", 0.2807, 0.2102, 0.756], ["O", "4e", 0.2973, 0.6727, 0.9818], ["O", "4e", 0.3719, 0.0256, 0.3367], ["O", "4e", 0.4249, 0.5427, 0.325], ["O", "4e", 0.4317, 0.2437, 0.4949], ["O", "4e", 0.4745, 0.6773, 0.7429]], "relaxed_in": "r²SCAN", "starting_structure": "a calculated one from the Materials Project"}, "values": {"host_band_gap_eV": 7.58, "stable_charges": [0, -1, -2, -3], "further_charges_may_be_stable": true, "transition_levels": [{"charges": "0/-1", "above_valence_band_eV": null, "below_conduction_band_eV": null}, {"charges": "-1/-2", "above_valence_band_eV": null, "below_conduction_band_eV": null}, {"charges": "-2/-3", "above_valence_band_eV": 3.87, "below_conduction_band_eV": 3.7, "kind": "hole localised at the defect"}], "formation_energy_with_fermi_level_at_valence_band_top_eV": {"0": null, "-1": 8.53, "-2": 9.6, "-3": 13.47}, "formation_energy_with_fermi_level_in_mid_gap_eV": 2.02, "growth_for_these_energies": {"favours_the_defect": "most", "chemical_potentials_from_elements_at_0_K_eV": {"Tm": -11.9}, "in_equilibrium_with": ["O₂ gas at 1000 K and 1 bar", "solid RbPO₃ from the Materials Project", "solid TmP₅O₁₄ from the Materials Project"]}, "opposite_growth": {"chemical_potentials_from_elements_at_0_K_eV": {"Tm": -7.38}, "in_equilibrium_with": ["elemental P", "solid RbTmP₂O₇ from the Materials Project", "solid TmPO₄ from the Materials Project"], "adds_to_formation_energy_eV": 4.53}, "unpaired_electrons_outside_4f_shells": {"-1": 0, "-2": 1, "-3": 0}, "capture_of_a_carrier": {"charge_before": -2, "captures": "electron", "zero_phonon_line_eV": 3.71, "relaxation_energy_eV": 1.55, "mean_phonon_energy_meV": 89, "huang_rhys_factor": null, "classical_barrier_to_nonradiative_capture_eV": 0.75, "emission_peak_if_radiative_eV": 2.16, "emission_width_at_300_K_eV": 0.9}}, "ground_state": {"method": "r²SCAN", "program": "our DFT code", "energy_above_hull_meV_per_atom": 0, "magnetic_order_without_4f_moments": "none"}, "notes_on_the_results": {"notes": ["The level (0/−1) isn't settled: at a charge of 0, its hole might trap itself in so polar a crystal, and no distortion that would trap it was calculated. The level (−1/−2) isn't settled, since if the localised hole comes out too deep, it comes out too near the valence band. The crossing (−1/−3) doesn't depend on that, and lies 2.47 eV above the valence-band top. At the level (−2/−3) the hole is localised on a single O (one with 1 P and 1 Rb neighbours). Its energy is taken from the orbital that it empties, in the distorted cell with that orbital filled, since r²SCAN would spread it out, and moves with the valence-band top from r²SCAN to HSE06. It isn't known whether the defect can turn positive.", "At a charge of −3, its 8 nearest O (at first 2.25 to 2.39 Å away) move by 0.1 to 0.5 Å outwards. At a charge of −1, its 8 nearest O (at first 2.25 to 2.39 Å away) move by up to 0.5 Å outwards, and two O have formed a bond of 1.50 Å. At a charge of −2 the defect has the localised hole. 69% of its orbital is on one O, with 25% on another O nearby. The first O's bond to P, of 1.45 Å, lengthens by 0.07 Å, and its bond to Rb, of 2.71 Å, lengthens by 0.13 Å. The angle between those two bonds opens from 112° to 126°.", "At a charge of −2 the defect can capture an electron from the conduction-band bottom, which frees 3.71 eV. The atoms then move, by 4.5 amu^½ Å in mass-weighted distance, and give 1.55 eV to phonons, so the emission peaks at 2.16 eV. Of that relaxation, 0.38 eV is the correction for the cell's size, mostly for the ions' polarisation beyond it. The motion and its forces are only those within the cell. By the forces that set off that motion, the phonons' mean energy is 89 meV, and so the Huang–Rhys factor is 17. That makes the band 0.87 eV wide at half its height in the cold, and 0.90 eV at 300 K. The two states' parabolas cross 0.75 eV up, which is the classical barrier to capture without light. Any error in HSE06's gap passes into these energies. Stiff modes rule the phonons' mean energy, and far softer ones the atoms' motion, so that Huang–Rhys factor can't be trusted. The electron is taken from its band's edge, though by this method it first traps itself in this crystal, by 1.59 eV, which would lower the zero-phonon line by as much. In our tests in GaN, this method's emission peaks were 0.15 to 0.9 eV too low.", "At a charge of +3, +1 and −1 at least one starting structure didn't settle, or rearranged the whole cell, and is left out. At a charge of −1 or above, the vacancy's holes can bond the anions around it in many ways. So further starting structures brought those anions together, or moved one towards the empty site. The most promising new structures, if any, were also relaxed in r²SCAN, and count where it finds them clearly lower. A still lower one isn't ruled out.", "These further numbers aren't settled. States at a charge of +2 and 0 aren't counted, since this method can't put a further, loosely held hole on the same footing as the trapped first one. If they are counted, then by r²SCAN's own states, at +3, +2, +1, 0, −1, −2 and −3, without the trapped one, (+2/0) lies 1.08 eV above the valence-band top, and (0/−1) lies 1.59 eV above the valence-band top.", "By this method a hole also traps itself in the perfect crystal, by 1.06 eV, so no more than the rest of its depth binds it to the defect.", "These numbers aren't settled, and are only for information. With the Fermi level at the valence-band top, the formation energy came out at 8.28 eV or less at a charge of 0. A bound isn't a run's energy, but that of the next charge with a weakly bound carrier added. Counted from the valence-band top, the runs put the level (−1/−2) at 1.06 eV.", "O₂ is taken as no richer than at 1000 K and 1 bar, and all else is at 0 K. With the Fermi level less than 3.09 eV below the conduction-band bottom its energy is below zero, so it would form until it had pushed the Fermi level back.", "The size correction reaches 3.2 eV, so the energy at a charge of −3 is less sure. The charge −2 may not be stable, since its hole moves with a band edge that may lie far beyond HSE06's. HSE06 often makes so wide a gap too narrow, by a few tenths of an eV or, in the widest, by over 2 eV, so levels may lie further from one edge or both than is given, and one just inside the true gap may be missed. The edges' error also passes into the formation energies of charged states, and of those with a shallow or localised carrier."]}, "run_times": {"this_property": ["Our DFT code, r²SCAN single point (72 atoms, 18 k-points): 15 s on 16 vCPUs (AMD EPYC).", "Our DFT code, HSE06 single point with band energies (72 atoms, 8 k-points, bands at 1 k-point): 6.5 min on 32 vCPUs (Intel Xeon).", "Our DFT code, r²SCAN single point with band energies (72 atoms, 24 k-points, bands at 4 k-points): 28 s on 16 vCPUs (Intel Xeon).", "Our DFT code, r²SCAN DFPT Γ-point phonons, permittivity and Born charges with their ground state (72 atoms, 18 k-points): 2.2 h on 16 vCPUs (AMD EPYC).", "pydefect, finite-size charge corrections, 94 runs: 1 to 4 s each on 4 vCPUs, summing to 3.5 min.", "Its runs, timed or not, include those on the perfect crystal, and any on an element, but not those behind its hull of competing phases."]}}